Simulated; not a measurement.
{"formula": "Hf4MnPd3", "space_group": "P4/mmm", "property": "relaxed structure and formation energy", "method": {"name": "r²SCAN", "program": "dft", "known_error": "On alloys and other crystals with few anions or none in our tests, it missed measured formation enthalpies by 0.05 eV per atom and volumes by 1.5% on average. Its competing phases and elements may have used any of our builds. Put on one zero, their energies agreed within 0.13 meV per atom in nine of ten, but about one magnetic run in fifty ended in another state."}, "notes": ["The values with spin–orbit coupling rest on a further run, with no atom moved. All the others leave it out.", "The hull is built from a list of measured and predicted phases of these elements, in the same method. Most of those were relaxed by a learned potential and then loosely by DFT, which in a few left the potential's cell as it was.", "In our tests the cohesive energies of 22 transition metals missed by 0.4 eV per atom on average, and a compound carries its elements' errors in proportion.", "The states at the Fermi level are averaged over about 0.1 eV.", "A label such as Hf1 counts that element's sites, in the structure's order.", "The formation energy is relative to hcp Hf, antiferromagnetic δ-Mn (lower in r²SCAN than its usual form) and fcc Pd (ferromagnetic in r²SCAN, unlike the real metal; the moments lower that metal by about 10 meV per Pd atom).", "Our list of phases has no other structure of this formula, so none was compared."], "structure": {"cell": {"a": 3.213, "c": 13.494}, "sites": [["Hf", "2g", 0, 0, 0.1122], ["Hf", "2g", 0, 0, 0.3709], ["Mn", "1c", 0.5, 0.5, 0], ["Pd", "1d", 0.5, 0.5, 0.5], ["Pd", "2h", 0.5, 0.5, 0.2408]], "relaxed_in": "r²SCAN", "before_relaxation": {"source": "a guess, made by putting other elements into a known structure and scaling its cell", "space_group": "P4/mmm", "cell": {"a": 3.087, "c": 14.616}, "sites": [["Hf", "2g", 0, 0, 0.104], ["Hf", "2g", 0, 0, 0.3675], ["Mn", "1c", 0.5, 0.5, 0], ["Pd", "1d", 0.5, 0.5, 0.5], ["Pd", "2h", 0.5, 0.5, 0.2333]]}}, "values": {"formation_energy_eV_per_atom": -0.486, "energy_above_hull_meV_per_atom": 73, "cohesive_energy_eV_per_atom": 5.61, "band_gap_eV": 0.0, "states_at_fermi_level_per_eV_per_atom": 0.75, "unenhanced_sommerfeld_coefficient_mJ_per_K2_per_mol_of_atoms": 1.78, "density_g_per_cm3": 12.98, "volume_Å3_per_atom": 17.41, "magnetic_order": "none", "formation_energy_with_spin_orbit_eV_per_atom": -0.492, "band_gap_with_spin_orbit_eV": 0.0, "states_at_fermi_level_with_spin_orbit_per_eV_per_atom": 0.73, "dimensions_of_bonding": 3, "is_polar": false, "nearest_neighbours_Å": {"Hf–Mn": 2.73, "Hf–Pd": 2.86}, "neighbours": {"Hf1": "4 Mn at 2.73 Å, 4 Pd at 2.86 Å and 6 Hf (1 at 3.03, 4 at 3.21 and 1 at 3.49 Å)", "Hf2": "8 Pd (4 at 2.86 and 4 at 2.87 Å) and 6 Hf (4 at 3.21, 1 at 3.48 and 1 at 3.49 Å)", "Mn": "8 Hf at 2.73 Å, 4 Mn at 3.21 Å and 2 Pd at 3.25 Å", "Pd1": "8 Hf at 2.86 Å and 4 Pd at 3.21 Å", "Pd2": "8 Hf (4 at 2.86 and 4 at 2.87 Å), 4 Pd at 3.21 Å and 1 Mn at 3.25 Å"}, "lowest_mixture_of_other_formulas": [{"formula": "HfPd", "space_group": "Cmcm", "share_of_atoms": 0.625, "formation_energy_eV_per_atom": -0.684, "structure_is_from": "the Materials Project"}, {"formula": "HfMn2", "space_group": "P6_3/mmc", "share_of_atoms": 0.188, "formation_energy_eV_per_atom": -0.192, "structure_is_from": "the Materials Project"}, {"formula": "Hf2Pd", "space_group": "I4/mmm", "share_of_atoms": 0.188, "formation_energy_eV_per_atom": -0.514, "structure_is_from": "the Materials Project"}], "energy_above_that_mixture_meV_per_atom": 73}, "notes_on_the_results": {"notes": ["DFT reaches this structure both by itself and after a learned potential has taken the relaxation's first steps. No distortion of lower symmetry was looked for, except any that an order of spins or orbitals brings, so the crystal may be unstable against one.", "This is the lowest state found from 15 collinear starts. With the two compared states relaxed and with the full k-points, this state lies 100 meV per Mn below parallel spins. Of the final runs with clear moments, the lowest is antiferromagnetic, with moments of up to 3.2 μB, and lies 97 meV per Mn above the ground state."]}, "run_times": {"relaxation_and_ground_state": ["The learned potential PET-OMat, first guess at the structure, which DFT may not use (8 atoms): 11 s on 4 vCPUs (AMD EPYC).", "r²SCAN single point, 26 runs: from 16 s (8 atoms, 288 k-points, light settings) to 3.1 min (16 atoms, 144 k-points, spin-polarised, light settings) on 4 vCPUs, summing to 24 min.", "r²SCAN single point, 11 runs (spin-polarised): from 16 s (16 atoms, 144 k-points, light settings) to 67 s (16 atoms, 324 k-points) on 16 vCPUs, summing to 5.4 min.", "r²SCAN relaxation, 3 runs (8 atoms): from 7 s (98 k-points, 2 steps) to 20 s (256 k-points, 6 steps) on 4 vCPUs (AMD EPYC), summing to 40 s.", "r²SCAN relaxation, 6 runs (spin-polarised): from 16 s (8 atoms, 256 k-points, 6 steps) to 77 s (16 atoms, 324 k-points, 4 steps) on 16 vCPUs, summing to 3.9 min.", "r²SCAN single point (8 atoms, 288 k-points, spin-polarised, light settings): 43 s on 4 vCPUs (AMD EPYC).", "r²SCAN single point with band energies (8 atoms, 288 k-points, bands at 169 k-points): 28 s on 4 vCPUs (Intel Xeon).", "r²SCAN single point with density of states (8 atoms, 243 k-points, 1,944-point k-mesh for the density of states): 22 s on 4 vCPUs (Intel Xeon).", "r²SCAN+SOC single point with density of states (8 atoms, 243 k-points, 1,944-point k-mesh for the density of states): 25 s on 16 vCPUs (AMD EPYC).", "Together these used 4.3 vCPU-hours."]}}